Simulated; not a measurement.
{"formula": "Sc2Se2S", "space_group": "C2/m", "property": "point defect", "of": {"defect": "N on S's site"}, "method": {"name": "HSE06 supercell at one k-point, with the atoms held where r²SCAN left them after a search in PBEsol, and corrected for its size", "program": "VASP 6.6.1, with our DFT code for the band gap and the permittivities, and pydefect 0.10.1 for the correction"}, "notes": ["Charges from +1 to −1 were calculated, in a supercell of 50 atoms whose images lie 10.5 Å apart. There, at one mean-value k-point, away from Γ, VASP relaxed ten defect structures with PBEsol, and then, with r²SCAN, the best at each charge that the defect held. A relaxation stops, often at its first step in the second functional, once it is predicted to gain under 4 meV more in the first or 8 meV in the second, and that gain is counted. One that runs out of steps may have up to 50 meV left. The size correction (after Kumagai and Oba) uses a static permittivity of 21 to 25 by axis.", "Only the nearest neighbours are listed, so longer bonds may be left out."], "caution": "Some of these results are doubtful; see the notes after them.", "structure": {"cell": {"a": 6.524, "b": 11.458, "c": 6.487, "beta": 107.19}, "sites": [["Sc", "2a", 0, 0, 0], ["Sc", "2d", 0, 0.5, 0.5], ["Sc", "4g", 0, 0.3376, 0], ["Se", "8j", 0.2422, 0.164, 0.252], ["S", "4i", 0.2746, 0, 0.7685]], "relaxed_in": "r²SCAN", "starting_structure": "a calculated one, made by putting other elements into a structure from the Materials Project or the Crystallography Open Database and relaxing it with the learned potential PET-OMat"}, "values": {"host_band_gap_eV": 1.53, "stable_charges": [1, -1], "further_charges_may_be_stable": true, "transition_levels": [{"charges": "+1/-1", "above_valence_band_eV": 0.05, "below_conduction_band_eV": 1.48}]}, "ground_state": {"method": "r²SCAN", "program": "our DFT code", "energy_above_hull_meV_per_atom": 8, "magnetic_order": "none"}, "notes_on_the_results": {"notes": ["VASP then ran HSE06 on three of the defect's structures and on the perfect cell, with the atoms held. Those are the states that were stable in r²SCAN or might become so, and the hybrid hasn't tested any other charge. The valence-band top is the perfect cell's highest level, moved by r²SCAN's step from its k-point to the true top, and the gap of 1.5 eV is HSE06's by our DFT code.", "As the Fermi level rises through the gap, the defect's charge goes from +1 to −1. (+1/−1) lies 0.05 eV above the valence-band top and 1.48 eV below the conduction-band bottom. It takes more than one electron at once, but there the charge 0 lies 0.04 eV higher by a hydrogen-like estimate, so near that a negative U isn't shown.", "Counting from the valence-band top, the study from r²SCAN's energies, in the same gap, has (0/−1) shallow, about 0.012 eV from the valence-band top by a hydrogen-like model.", "At a charge of −1, it has 4 Sc at 2.11 to 2.18 Å, where S had 4 Sc at 2.56 to 2.66 Å, and lies 0.4 Å off the site, and one Sc atom has moved 0.8 Å towards the defect's site. At a charge of +1, it has 1 S at 1.79 Å and 3 Sc at 2.16 to 2.25 Å, where S had 4 Sc at 2.56 to 2.66 Å (of which 1 Sc is now 3.59 Å away), and lies 1.2 Å off the site.", "In HSE06 some of the charge is in a band at a charge of 0, so that state is left out.", "A charge of 0 came out stable in r²SCAN, and here its energy is only an estimate, so the level that skips it may be false.", "The level (+1/−1) lies so near the valence-band top that the charge +1 may not be stable.", "The remaining notes are on the crystal's structure and ground state.", "At its size, the gap in r²SCAN is typically 20 to 40% too narrow, by our tests, and can be under half the real one."], "on_the_method": {"known_error": "Only two deep acceptors' levels were checked, which were 0.06 and 0.13 eV deeper than measured."}}, "run_times": {"this_property": ["Our DFT code, r²SCAN single point (10 atoms, 36 k-points): 5 s on 4 vCPUs (AMD EPYC 9R45).", "Our DFT code, HSE06 single point with band energies (10 atoms, 80 k-points, bands at 2 k-points): 2.6 min on 16 vCPUs (Intel Xeon).", "Our DFT code, r²SCAN single point with band energies (10 atoms, 100 k-points, bands at 4 k-points): 13 s on 4 vCPUs (Intel Xeon 6975P-C).", "Our DFT code, r²SCAN DFPT Γ-point phonons, permittivity and Born charges with their ground state (10 atoms, 80 k-points, further k-points of its own for the field's response): 3.5 min on 4 vCPUs (Intel Xeon Gold 6455B).", "pydefect, finite-size charge corrections, 14 runs: 2 to 5 s each on 4 vCPUs, summing to 52 s.", "Its runs, timed or not, include those on the perfect crystal, and the semilocal search for the defect's structures."]}}